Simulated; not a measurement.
{"formula": "La8CoRhAu2", "space_group": "P2/m", "property": "Bader charges", "method": {"name": "r²SCAN, with Bader's analysis of the density", "program": "our DFT code", "known_error": "In our tests on over 100 crystals, our DFT code's and VASP's mean charges of an element differed by 0.01 e in the median, and by about 0.3 e at most, in perchlorates, where our DFT code's match a calculation with all the electrons."}, "notes": ["Sites are numbered by element in the order of the structure's list, and are given only where an element's atoms differ by 0.05 e or more.", "A Bader charge is not an oxidation state: in a salt it's usually smaller, and in an alloy it also counts how the atoms share the space.", "Our own script averages the atoms' charges, and gives any maximum of the density on a bond between two like atoms of a non-metal or metalloid to those atoms.", "Electrons between the atoms, as in an electride, count as an atom's unless the density has a maximum there.", "The values leave out spin–orbit coupling.", "The remaining notes are on the crystal's structure and ground state.", "r²SCAN puts the magnetic metals Cr, Fe and Co too low in energy beside many of their compounds, so one that has been made can seem unstable, most of all where that element is among its competing phases."], "caution": "The crystal's structure or ground state is in some doubt; see the notes after the results.", "structure": {"cell": {"a": 5.576, "b": 9.692, "c": 7.796, "beta": 115.92}, "sites": [["La", "2m", 0.2005, 0, 0.7733], ["La", "2n", 0.2241, 0.5, 0.7609], ["La", "4o", 0.2932, 0.2458, 0.2272], ["Co", "1a", 0, 0, 0], ["Rh", "1b", 0, 0.5, 0], ["Au", "2k", 0, 0.2494, 0.5]], "relaxed_in": "r²SCAN", "starting_structure": "a calculated one from the Alexandria database"}, "values": {"mean_charges_e": {"La": 1.01, "Co": -1.84, "Rh": -2.09, "Au": -2.09}, "charges_of_unlike_sites_e": {"La1": 0.88, "La2": 1.04, "La3": 1.07}, "mean_basin_volumes_Å3": {"La": 29.3, "Co": 28.3, "Rh": 34.7, "Au": 40.7}}, "ground_state": {"method": "r²SCAN", "program": "our DFT code", "energy_above_hull_meV_per_atom": 89, "magnetic_order": "none"}, "notes_on_the_results": {"notes": ["The remaining notes are on the crystal's structure and ground state.", "The crystal's relaxation moved far from the starting structure."]}, "run_times": {"this_property": ["Our DFT code, r²SCAN single point with Bader charges (12 atoms, 240 k-points): 50 s on 16 vCPUs (Intel Xeon)."]}}